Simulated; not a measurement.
{"title": "Mg(C₅H₅)₂(g) + H* → MgC₅H₅* + C₅H₆(g), at a surface P atom on H-covered In₀.₅Ga₀.₅P(001)-2×2", "sort": "exchange with a surface group", "process": "epitaxy on In₀.₅Ga₀.₅P from the vapour, or its doping, pretreatment or contamination", "equation": "Mg(C₅H₅)₂(g) + H* → MgC₅H₅* + C₅H₆(g)", "surface": "H-covered In₀.₅Ga₀.₅P(001)-2×2: rows of P dimers. One atom of each dimer bears H. The site is a surface P atom. In the equation, * marks a group on the surface.", "molecules": ["magnesocene"], "series": [{"series": "exchange with a surface group, as the reaction changes (crystal: In₀.₅Ga₀.₅P; face: (001)-2×2; cover of the other sites: H; at a surface P atom)", "what_changes": "the reaction", "here": "Mg(C₅H₅)₂(g) + H* → MgC₅H₅* + C₅H₆(g)"}, {"series": "exchange with a surface group, as the crystal changes (reaction: Mg(C₅H₅)₂(g) + H* → MgC₅H₅* + C₅H₆(g); face: (001)-2×2; cover of the other sites: H; at a surface P atom)", "what_changes": "the crystal", "here": "In₀.₅Ga₀.₅P"}], "method": {"slab": "The slab has 7 atomic layers, and was built at the weighted mean of the r²SCAN+rVV10 lattice constants of GaP and InP. Its atoms are in one fixed random arrangement, apart from the site's, and other arrangements would give other values. Its lowest two layers are held, as is the underside's ending of H on three dangling bonds in four. The top's reconstruction and cover were chosen, and weren't tested against others. For this record DFT relaxed all but the 28 held atoms of the slab's 72 (Ga₁₂In₁₂P₃₂H₁₆), in a periodic cell of 11.32 by 11.32 Å at 90° (1.28 nm²) that is 27.5 Å high.", "dft": "Plane-wave PAW DFT in our DFT code, with a cutoff of 510 eV (around which the plane waves fade out), a 2×2 mesh of k-points shifted from Γ by 0.5 and 0.5 of a step, Gaussian smearing of 0.02 eV and a dipole correction. Each gas is one molecule in a box, at the same cutoff. Structures were converged on r²SCAN+rVV10's own forces, to 0.03 eV/Å unless a doubt says otherwise, by our optimiser, in which a learned potential only chooses the next point. Each energy is then a single point with a search for lower electronic states, magnetic ones included. The values in HSE06-D3(BJ), rev-vdW-DF2, RPBE and ωB97M-V are such single points on r²SCAN+rVV10's structures, and not those methods' own minima or saddles. RPBE has no dispersion term, so can put a state that dispersion binds, as it does a large adsorbed molecule, far too high.", "search": "Paths were searched with the potential PET-MAD (PET-MAD-S 1.6, learned from r²SCAN without spin), with D3(BJ) added. From 1 choice of reacting atoms it relaxed 118 poses with the bonds half made, tried to climb from 11 of them to saddles, and drove the bonds from 10 other starts, and found 21 paths, repeats included. 4 of the lowest paths were then tried in DFT. The record gives one that runs downhill from the gas if there is one, and otherwise the lowest, preferring those without side reactions. Each saddle has a negative curvature in DFT, and was followed down on both sides. A lower path, or another reaction altogether, may exist. Any barrier between the gas and the path's start wasn't searched for in DFT.", "zero_point_terms": "They are harmonic, from the vibrations of 16 atoms at and around the reacting bonds, with all the others held. Each is for r²SCAN+rVV10's own states, and needn't suit a method whose value is between others. None is given for a value whose free molecule isn't wholly among those atoms.", "warnings": "The optimiser's points go through the program's interface for dynamics, which can warn of a trajectory's energy whenever the search jumps to an unrelated structure. A real change of electronic state at a given structure shows against its single point, and is then listed as a doubt."}, "known_errors": ["This sort of step hasn't been checked against measurements. Where 17 of our saddles' energies from the gas were set against experiments, mostly for small molecules on silicon and metals, r²SCAN+rVV10 was off by 0.38 eV on average (70% of their mean size), and too low in 16. On the same structures the error was 0.30 eV (55%) in rev-vdW-DF2, 0.28 eV (51%) in RPBE.", "In 94 random steps of this kind, a second search with two to four times the tries found a path more than 0.1 eV lower, or one with no barrier, in 6, where barriers averaged 1.0 eV. Six slower ones hadn't ended, and neither search can find a mechanism that wasn't among its routes.", "On our structures, mostly of non-metals, VASP's single points repeated 133 of r²SCAN+rVV10's barriers to 0.008 eV on average (1% of their mean size), and 159 reaction energies to 0.012 eV (1%). A finer k-mesh moved such values by under 0.01 eV on average (under 1%), and by 0.17 eV at most.", "Energies are electronic ones, extrapolated to no smearing, with no zero-point, thermal or entropy terms and no spin–orbit coupling. They hold for this slab and coverage, and the slab's size wasn't varied for this case."], "reacting_bonds": {"site_and_mechanism": "the molecule's C atom bonds to the surface group's H atom, and the rest of the molecule stays on the surface", "bonds_to_form": ["C74–H71"], "bonds_to_break": ["Mg73–C74", "P4–H71"], "pairs_that_the_search_drew_together": ["Mg73–P4"], "bonds_free_to_break_or_stay": ["Mg73–C75", "Mg73–C76", "Mg73–C77", "Mg73–C78"]}, "outcome": "One saddle was found on the path. The path's largest rise is from the path's start to the products apart.", "values": [{"quantity": "barrier", "definition": "The energy of the saddle less that of the path's start.", "eV": {"r²SCAN+rVV10": 0.72, "HSE06-D3(BJ)": 0.73, "rev-vdW-DF2": 0.64, "RPBE": 0.61, "ωB97M-V": 1.08}, "agreement": "The slab's 4 methods with dispersion span 0.44 eV, or 61% of r²SCAN+rVV10's value.", "zero_point_term_to_add_eV": {"r²SCAN+rVV10": -0.09}}, {"quantity": "saddle's energy from the gas", "definition": "The energy of the saddle less that of the reactants apart. It's negative where the saddle lies below the gas's level.", "eV": {"r²SCAN+rVV10": -0.17, "HSE06-D3(BJ)": -0.38, "rev-vdW-DF2": -0.14, "RPBE": 1.23, "ωB97M-V": 0.05}, "agreement": "The slab's 4 methods with dispersion disagree on the sign, and span 0.43 eV, or 253% of r²SCAN+rVV10's value. RPBE, without dispersion, has the opposite sign to r²SCAN+rVV10."}, {"quantity": "reverse barrier", "definition": "The energy of the saddle less that of the path's end.", "eV": {"r²SCAN+rVV10": 0.1, "HSE06-D3(BJ)": 0.14, "rev-vdW-DF2": 0.11, "RPBE": 0.13, "ωB97M-V": 0.36}, "agreement": "The slab's 4 methods with dispersion span 0.26 eV.", "zero_point_term_to_add_eV": {"r²SCAN+rVV10": -0.12}}, {"quantity": "largest rise", "definition": "Each method's own largest rise from one state to a later one, between the reactants and the products, among the states that it calculated. In r²SCAN+rVV10 it's from the path's start to the products apart.", "eV": {"r²SCAN+rVV10": 1.02, "HSE06-D3(BJ)": 1.03, "rev-vdW-DF2": 0.85, "RPBE": 1.23, "ωB97M-V": 1.14}, "agreement": "The slab's 4 methods with dispersion span 0.29 eV, or 28% of r²SCAN+rVV10's value.", "zero_point_term_to_add_eV": {"r²SCAN+rVV10": 0.03}}, {"quantity": "adsorption energy", "definition": "The energy of the path's start less that of the reactants apart. It's negative where the gas binds, before it reacts. Only places near the reacting sites were searched.", "eV": {"r²SCAN+rVV10": -0.89, "HSE06-D3(BJ)": -1.11, "rev-vdW-DF2": -0.78, "RPBE": 0.62, "ωB97M-V": -1.04}, "agreement": "The slab's 4 methods with dispersion agree on the sign, and span 0.33 eV, or 37% of r²SCAN+rVV10's value. RPBE, without dispersion, has the opposite sign to r²SCAN+rVV10."}, {"quantity": "reaction energy", "definition": "The energy of the products apart less that of the reactants apart. It's negative where the step releases energy. The surface after was relaxed from this path's end, and may not be in its lowest form.", "eV": {"r²SCAN+rVV10": 0.13, "HSE06-D3(BJ)": -0.09, "rev-vdW-DF2": 0.07, "RPBE": 0.15, "ωB97M-V": 0.1}, "agreement": "The slab's 4 methods with dispersion disagree on the sign, and span 0.22 eV, or 169% of r²SCAN+rVV10's value. RPBE, without dispersion, has the same sign as r²SCAN+rVV10."}, {"quantity": "reaction energy to the lowest product found", "definition": "The same equation's energy, to the lowest product of a separate search over sites and conformers, which a learned potential proposed and DFT relaxed. No path to that product was calculated. This case's series take this value. In it P4 is bonded to P5, Ga12, Mg73 and In14; Mg73 is bonded to C85, C86, C84, C87, C88, P4 and P1.", "eV": {"r²SCAN+rVV10": 0.06, "HSE06-D3(BJ)": -0.2, "rev-vdW-DF2": -0.05, "RPBE": 0.12, "ωB97M-V": 0.04}, "agreement": "The slab's 4 methods with dispersion disagree on the sign, and span 0.26 eV. RPBE, without dispersion, has the same sign as r²SCAN+rVV10."}, {"quantity": "reaction energy before anything leaves", "definition": "The energy of the path's end less that of the reactants apart.", "eV": {"r²SCAN+rVV10": -0.27, "HSE06-D3(BJ)": -0.52, "rev-vdW-DF2": -0.25, "RPBE": 1.1, "ωB97M-V": -0.31}, "agreement": "The slab's 4 methods with dispersion agree on the sign, and span 0.27 eV, or 100% of r²SCAN+rVV10's value. RPBE, without dispersion, has the opposite sign to r²SCAN+rVV10."}, {"quantity": "desorption energy of what leaves", "definition": "The energy of the products apart less that of the path's end. It includes the surface's relaxation afterwards, and no barrier to it was searched for.", "eV": {"r²SCAN+rVV10": 0.41, "HSE06-D3(BJ)": 0.44, "rev-vdW-DF2": 0.32, "RPBE": -0.95, "ωB97M-V": 0.41}, "agreement": "The slab's 4 methods with dispersion agree on the sign, and span 0.12 eV, or 29% of r²SCAN+rVV10's value. RPBE, without dispersion, has the opposite sign to r²SCAN+rVV10.", "zero_point_term_to_add_eV": {"r²SCAN+rVV10": -0.01}}], "rate_constants": {"about": "log₁₀ of rates in s⁻¹ over one saddle at one site, by harmonic transition-state theory. Each takes its method's energies, and r²SCAN+rVV10's quantum vibrations of the atoms that the zero-point terms cover, with those under 50 cm⁻¹ raised to that. The spread is that of the methods with dispersion. It isn't the whole error, since tunnelling, other paths, anharmonic motion and the other atoms' entropy are left out. None is given where a barrier is too low for the theory, or from a molecule that the method binds by under 3kT. They haven't been checked against measurements, and aren't rates of growth or etching.", "tables": [{"of": "From the path's start over the saddle. The molecule can desorb instead, so this doesn't rank gases by how readily they react. The products lie above this saddle, so the whole step can be far slower.", "rates": [{"celsius": 400, "log10_per_second": {"r²SCAN+rVV10": 7.9, "HSE06-D3(BJ)": 7.8, "rev-vdW-DF2": 8.6, "RPBE": null, "ωB97M-V": 5.2}, "spread_in_decades": 3.4}, {"celsius": 550, "log10_per_second": {"r²SCAN+rVV10": 8.8, "HSE06-D3(BJ)": 8.8, "rev-vdW-DF2": 9.3, "RPBE": null, "ωB97M-V": 6.6}, "spread_in_decades": 2.7}, {"celsius": 700, "log10_per_second": {"r²SCAN+rVV10": 9.5, "HSE06-D3(BJ)": 9.4, "rev-vdW-DF2": 9.9, "RPBE": null, "ωB97M-V": 7.6}, "spread_in_decades": 2.3}]}, {"of": "Backwards from the path's end over the saddle. The molecule can desorb instead, so this doesn't rank gases by how readily they react.", "rates": [{"celsius": 400, "log10_per_second": {"r²SCAN+rVV10": null, "HSE06-D3(BJ)": null, "rev-vdW-DF2": null, "RPBE": null, "ωB97M-V": 10.8}}, {"celsius": 550, "log10_per_second": {"r²SCAN+rVV10": null, "HSE06-D3(BJ)": null, "rev-vdW-DF2": null, "RPBE": null, "ωB97M-V": 11.2}}, {"celsius": 700, "log10_per_second": {"r²SCAN+rVV10": null, "HSE06-D3(BJ)": null, "rev-vdW-DF2": null, "RPBE": null, "ωB97M-V": 11.4}}]}]}, "states": {"about": "All of these are r²SCAN+rVV10's, unless a key names another method. An atom's number is its place in the cell, and a bonded neighbour is any atom within about 1.3 times the sum of the covalent radii, which at a saddle can be a mere contact. Energies count from the surface before the step, with any arriving gas far away. An imaginary wavenumber is from DFT's curvature along a direction that the optimiser's model gave, so its size is a lower limit. Stiff vibrations are the harmonic ones above 1300 cm⁻¹, of the atoms around the reacting bonds alone. Bader's charges are left out where their basins were doubtful, and on a slab with covalent bonds between like atoms, where their signs can mislead. Löwdin's are on another scale, and are too positive by the electrons that their orbitals miss, as their mean shows. A slab's gap and edges are those of the whole thin slab at its k-points, surface states and underside included, so they aren't the material's own. Those points omit Γ, so they can overstate even the slab's gap, and serve only to compare states. Where a molecule has no bound empty level, its LUMO is a state of its box. The dipole is the whole cell's, and is positive where its positive end is on top.", "in_order": [{"state": "the surface before the step", "is": "a minimum", "lengths_Å": {"P4–H71": 1.41}, "stiff_vibrations_per_cm": [2398], "bonded_neighbours_Å": {"P4": "H71 1.41, P5 2.23, Ga12 2.43, In14 2.59", "H71": "P4 1.41"}, "loewdin_charges_e": {"P4": 0.12, "H71": 0.06, "mean of all atoms": 0.03}, "gap_eV": {"r²SCAN+rVV10": 1.76, "HSE06-D3(BJ)": 2.25}, "band_edges_from_the_vacuum_eV": {"r²SCAN+rVV10": {"highest_filled": -5.1, "lowest_empty": -3.34}, "HSE06-D3(BJ)": {"highest_filled": -5.35, "lowest_empty": -3.1}}, "dipole_e_Å": -0.21}, {"state": "the arriving gas", "is": "a molecule of MgC₁₀H₁₀", "lengths_Å": {"Mg73–C74": 2.32, "Mg73–C75": 2.32, "Mg73–C76": 2.32, "Mg73–C77": 2.32, "Mg73–C78": 2.32}, "bonded_neighbours_Å": {"Mg73": "10 C at 2.32 to 2.32", "C74": "H79 1.08, C78 1.42, C75 1.42, Mg73 2.32", "C75": "H80 1.08, C76 1.42, C74 1.42, Mg73 2.32", "C76": "H81 1.08, C75 1.42, C77 1.42, Mg73 2.32", "C77": "H82 1.08, C78 1.42, C76 1.42, Mg73 2.32", "C78": "H83 1.08, C74 1.42, C77 1.42, Mg73 2.32"}, "loewdin_charges_e": {"Mg73": 1.8, "C74": -0.29, "C75": -0.3, "C76": -0.3, "C77": -0.3, "C78": -0.3, "mean of all atoms": 0.04}, "homo_lumo_gap_eV": {"r²SCAN+rVV10": 5.24, "HSE06-D3(BJ)": 5.37}}, {"state": "the path's start", "is": "a minimum", "energy_eV": -0.89, "lengths_Å": {"C74–H71": 2.81, "Mg73–C74": 2.38, "P4–H71": 1.41, "Mg73–P4": 4.25, "Mg73–C75": 2.38, "Mg73–C76": 2.38, "Mg73–C77": 2.37, "Mg73–C78": 2.37}, "bonded_neighbours_Å": {"P4": "H71 1.41, P5 2.23, Ga12 2.42, In14 2.58", "H71": "P4 1.41", "Mg73": "10 C at 2.37 to 2.47, P5 2.72", "C74": "H79 1.08, C78 1.42, C75 1.42, Mg73 2.38", "C75": "H80 1.08, C76 1.41, C74 1.42, Mg73 2.38", "C76": "H81 1.08, C77 1.41, C75 1.41, Mg73 2.38", "C77": "H82 1.08, C76 1.41, C78 1.42, Mg73 2.37", "C78": "H83 1.08, C77 1.42, C74 1.42, Mg73 2.37"}, "loewdin_charges_e": {"P4": 0.11, "H71": 0.06, "Mg73": 1.72, "C74": -0.29, "C75": -0.29, "C76": -0.27, "C77": -0.29, "C78": -0.29, "mean of all atoms": 0.03}, "gap_eV": {"r²SCAN+rVV10": 1.76, "HSE06-D3(BJ)": 2.26}, "dipole_e_Å": -0.36, "other_bonds_since_the_reactants": "P5–Mg73 formed"}, {"state": "the saddle", "is": "a saddle", "energy_eV": -0.17, "lengths_Å": {"C74–H71": 1.37, "Mg73–C74": 3.24, "P4–H71": 1.74, "Mg73–P4": 3.97, "Mg73–C75": 2.94, "Mg73–C76": 2.36, "Mg73–C77": 2.34, "Mg73–C78": 2.92}, "angles_deg": {"Mg73–C74–H71": 78, "P4–H71–C74": 178}, "imaginary_wavenumber_per_cm": 714, "bonded_neighbours_Å": {"P4": "H71 1.74, P5 2.21, Ga12 2.39, In14 2.55", "H71": "C74 1.37, P4 1.74", "Mg73": "C77 2.34, C76 2.36, C84 2.38, C88 2.38, C87 2.39, C85 2.40, C86 2.40, P5 2.53", "C74": "H79 1.09, H71 1.37, C75 1.44, C78 1.44", "C75": "H80 1.08, C76 1.39, C74 1.44", "C76": "H81 1.08, C75 1.39, C77 1.45, Mg73 2.36", "C77": "H82 1.08, C78 1.39, C76 1.45, Mg73 2.34", "C78": "H83 1.08, C77 1.39, C74 1.44"}, "loewdin_charges_e": {"P4": -0.07, "H71": 0.15, "Mg73": 1.65, "C74": -0.26, "C75": -0.16, "C76": -0.3, "C77": -0.3, "C78": -0.16, "mean of all atoms": 0.03}, "gap_eV": {"r²SCAN+rVV10": 1.72, "HSE06-D3(BJ)": 2.21}, "dipole_e_Å": 0.12, "other_bonds_since_the_reactants": "P5–Mg73 formed"}, {"state": "the path's end", "is": "a minimum", "energy_eV": -0.27, "lengths_Å": {"C74–H71": 1.14, "Mg73–C74": 3.1, "P4–H71": 2.21, "Mg73–P4": 4.02, "Mg73–C75": 2.93, "Mg73–C76": 2.54, "Mg73–C77": 2.45, "Mg73–C78": 2.78}, "bonded_neighbours_Å": {"P4": "P5 2.22, Ga12 2.37, In14 2.53", "H71": "C74 1.14", "Mg73": "C84 2.34, C88 2.35, C85 2.38, C87 2.38, C86 2.40, C77 2.45, C76 2.54, P5 2.52", "C74": "H79 1.10, H71 1.14, C75 1.48, C78 1.48", "C75": "H80 1.08, C76 1.36, C74 1.48", "C76": "H81 1.08, C75 1.36, C77 1.46, Mg73 2.54", "C77": "H82 1.08, C78 1.37, C76 1.46, Mg73 2.45", "C78": "H83 1.08, C77 1.37, C74 1.48"}, "loewdin_charges_e": {"P4": -0.19, "H71": 0.21, "Mg73": 1.62, "C74": -0.28, "C75": -0.12, "C76": -0.23, "C77": -0.24, "C78": -0.15, "mean of all atoms": 0.03}, "gap_eV": {"r²SCAN+rVV10": 1.68, "HSE06-D3(BJ)": 2.17}, "dipole_e_Å": 0.6, "other_bonds_since_the_reactants": "P5–Mg73 formed"}, {"state": "the surface after the step", "is": "a minimum", "lengths_Å": {"Mg73–P4": 2.5}, "bonded_neighbours_Å": {"P4": "P5 2.28, Ga12 2.39, Mg73 2.50, In14 2.55", "Mg73": "C85 2.30, C84 2.30, C87 2.30, C86 2.30, C88 2.31, P4 2.50, P5 2.58"}, "loewdin_charges_e": {"P4": -0.37, "Mg73": 1.64, "mean of all atoms": 0.03}, "gap_eV": {"r²SCAN+rVV10": 1.73, "HSE06-D3(BJ)": 2.22}, "band_edges_from_the_vacuum_eV": {"r²SCAN+rVV10": {"highest_filled": -5.06, "lowest_empty": -3.33}, "HSE06-D3(BJ)": {"highest_filled": -5.32, "lowest_empty": -3.1}}, "dipole_e_Å": -0.19, "other_bonds_since_the_reactants": "P5–Mg73 formed"}, {"state": "the leaving gas", "is": "a molecule of C₅H₆", "lengths_Å": {"C74–H71": 1.1}, "bonded_neighbours_Å": {"H71": "C74 1.10", "C74": "H71 1.10, H79 1.10, C75 1.50, C78 1.50", "C75": "H80 1.08, C76 1.35, C74 1.50", "C76": "H81 1.08, C75 1.35, C77 1.46", "C77": "H82 1.08, C78 1.35, C76 1.46", "C78": "H83 1.08, C77 1.35, C74 1.50"}, "loewdin_charges_e": {"H71": 0.23, "C74": -0.28, "C75": -0.14, "C76": -0.14, "C77": -0.14, "C78": -0.14, "mean of all atoms": 0.04}, "homo_lumo_gap_eV": {"r²SCAN+rVV10": 4.15, "HSE06-D3(BJ)": 5.0}}]}, "structures": {"about": "Positions in Å of the reacting groups and the atoms that hold them, with the vacuum along +z. The slab is periodic in its plane, so two bonded atoms may be printed a cell apart. The minima and saddles are r²SCAN+rVV10's.", "the path's start": "P4 6.38 4.88 15.03; P5 4.87 6.50 15.22; Ga12 5.47 2.94 13.91; In14 8.50 5.98 14.05; H71 6.58 4.53 16.38; Mg73 3.92 7.08 17.70; C74 4.80 5.02 18.49; C75 3.71 5.37 19.33; C76 4.05 6.56 20.02; C77 5.34 6.96 19.59; C78 5.81 6.00 18.65; H79 4.85 4.15 17.86; H80 2.80 4.81 19.45; H81 3.43 7.08 20.73; H82 5.88 7.82 19.94; H83 6.77 6.03 18.17; C84 1.76 7.72 16.75; C85 1.77 8.16 18.10; C86 2.75 9.16 18.22; C87 3.36 9.35 16.96; C88 2.73 8.47 16.04; H89 1.12 6.94 16.35; H90 1.15 7.78 18.89; H91 3.01 9.69 19.13; H92 4.14 10.06 16.73; H93 2.94 8.40 14.99", "the saddle": "P4 6.42 4.82 15.18; P5 4.93 6.45 15.15; Ga12 5.51 2.99 13.94; In14 8.43 5.93 14.08; H71 6.29 4.77 16.92; Mg73 4.11 7.11 17.45; C74 6.19 4.77 18.28; C75 4.82 4.52 18.65; C76 4.31 5.65 19.29; C77 5.38 6.63 19.36; C78 6.51 6.09 18.77; H79 6.93 3.97 18.31; H80 4.28 3.61 18.45; H81 3.33 5.75 19.72; H82 5.31 7.59 19.86; H83 7.47 6.57 18.68; C84 1.90 7.80 16.92; C85 2.12 8.17 18.27; C86 3.15 9.15 18.29; C87 3.55 9.38 16.95; C88 2.77 8.56 16.11; H89 1.16 7.08 16.58; H90 1.59 7.79 19.13; H91 3.53 9.64 19.17; H92 4.31 10.08 16.64; H93 2.86 8.49 15.04", "the path's end": "P4 6.48 4.76 15.26; P5 4.98 6.39 15.20; Ga12 5.54 3.03 13.95; In14 8.40 5.90 14.07; H71 6.05 4.73 17.43; Mg73 4.04 7.12 17.42; C74 5.72 4.75 18.51; C75 4.28 4.48 18.67; C76 3.70 5.51 19.36; C77 4.73 6.49 19.68; C78 5.92 6.07 19.17; H79 6.36 3.97 18.93; H80 3.79 3.60 18.29; H81 2.66 5.58 19.64; H82 4.56 7.40 20.25; H83 6.87 6.57 19.25; C84 1.88 7.90 16.99; C85 2.18 8.30 18.31; C86 3.25 9.22 18.26; C87 3.61 9.40 16.90; C88 2.75 8.59 16.12; H89 1.09 7.21 16.70; H90 1.66 7.98 19.21; H91 3.70 9.73 19.10; H92 4.39 10.04 16.52; H93 2.80 8.48 15.04"}, "run_times": ["relaxations with the learned potential PET-MAD and D3(BJ) (72 atoms): 20 s on 8 vCPUs (AMD EPYC).", "search for the step's paths with the learned potential PET-MAD and D3(BJ), 2 runs (93 atoms): 942 to 1,299 s each on 16 vCPUs (AMD EPYC, Intel Xeon).", "r²SCAN+rVV10 relaxation in our DFT code, with the learned potential PET-MAD choosing the steps, 11 runs (72 to 93 atoms): 34 to 203 s each on 16 vCPUs (AMD EPYC, Intel Xeon).", "r²SCAN+rVV10 single point in our DFT code, with a search for lower electronic states, 14 runs (72 to 93 atoms): 65 to 172 s each on 16 vCPUs (AMD EPYC, Intel Xeon).", "r²SCAN+rVV10 relaxation of a molecule in our DFT code, with the learned potential PET-MAD choosing the steps, 2 runs (11 to 21 atoms): 17 to 46 s each on 8 vCPUs (AMD EPYC).", "r²SCAN+rVV10 single point of a molecule in our DFT code, with a search for lower electronic states, 2 runs (11 to 21 atoms): 37 to 45 s each on 8 vCPUs (AMD EPYC).", "r²SCAN+rVV10 search for saddles and their ends in our DFT code, with the learned potential PET-MAD choosing the steps (93 atoms): 769 s on 16 vCPUs (AMD EPYC).", "search for the lowest product with the learned potential PET-MAD and D3(BJ), 2 runs (93 atoms): 242 to 345 s each on 16 vCPUs (AMD EPYC).", "rev-vdW-DF2 single point in our DFT code, with a search for lower electronic states, 2 runs (72 to 82 atoms): 47 to 84 s each on 16 vCPUs (AMD EPYC).", "RPBE single point in our DFT code, with a search for lower electronic states, 2 runs (72 to 82 atoms): 37 to 57 s each on 16 vCPUs (AMD EPYC).", "HSE06-D3(BJ) single point in our DFT code, with a search for lower electronic states (82 atoms): 32 s on one H100.", "ωB97M-V single point in our DFT code, with a search for lower electronic states (82 atoms): 50 s on one H100.", "rev-vdW-DF2 single point of a molecule in our DFT code, with a search for lower electronic states, 2 runs (11 to 21 atoms): 16 to 21 s each on 8 vCPUs (AMD EPYC).", "RPBE single point of a molecule in our DFT code, with a search for lower electronic states, 2 runs (11 to 21 atoms): 9 to 12 s each on 8 vCPUs (AMD EPYC).", "HSE06-D3(BJ) single point of a molecule in our DFT code, with a search for lower electronic states (21 atoms): 11 s on one H200.", "ωB97M-V single point of a molecule in our DFT code, with a search for lower electronic states (21 atoms): 17 s on one H200.", "HSE06-D3(BJ) single point of a molecule in our DFT code, with a search for lower electronic states (11 atoms): 20 s on 8 vCPUs (AMD EPYC).", "ωB97M-V single point of a molecule in our DFT code, with a search for lower electronic states (11 atoms): 120 s on 8 vCPUs (Intel Xeon).", "HSE06-D3(BJ) single point in our DFT code, with a search for lower electronic states (72 atoms): 24 s on one H200.", "ωB97M-V single point in our DFT code, with a search for lower electronic states (72 atoms): 42 s on one H200.", "rev-vdW-DF2 single points on 4 structures in our DFT code, with a search for lower electronic states (93 atoms): 262 s on 16 vCPUs (AMD EPYC).", "RPBE single points on 4 structures in our DFT code, with a search for lower electronic states (93 atoms): 202 s on 16 vCPUs (AMD EPYC).", "HSE06-D3(BJ) single points on 4 structures in our DFT code, with a search for lower electronic states (93 atoms): 76 s on one H200.", "ωB97M-V single points on 4 structures in our DFT code, with a search for lower electronic states (93 atoms): 186 s on one H200.", "r²SCAN+rVV10 force constants by finite differences in our DFT code, 5 runs (72 to 93 atoms): 246 to 1,281 s each on 16 vCPUs (AMD EPYC).", "r²SCAN+rVV10 force constants by finite differences in our DFT code, 2 runs (11 to 21 atoms): 207 to 314 s each on 8 vCPUs (AMD EPYC, Intel Xeon)."]}